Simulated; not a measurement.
{"formula": "LaPt2Zn3", "space_group": "C2/m", "property": "plasma frequency and Fermi velocity", "method": {"name": "r²SCAN", "program": "The DFT code and BoltzTraP2 26.3.1", "known_error": "In our tests on 28 metals, its plasma frequencies missed the measured ones by 13% in the median and were mostly too high, most of all in the magnets Fe and FeSn, at 1.7 and 2.6 times the measured."}, "notes": ["BoltzTraP2 interpolated the bands from 2017 irreducible k-points. The sums over the Fermi surface are at 300 K, without spin–orbit coupling. The plasma frequency is Drude's, unscreened. All electrons are taken to have one mean free path λ, which isn't calculated. Correlations that make electrons heavier are left out."], "values": {"plasma_frequency_eV": 4.15, "rms_fermi_velocity_1e5_m_per_s": 5.61, "resistivity_times_mean_free_path_1e-16_ohm_m2": 17.0, "lowest_plasma_frequency_eV": 3.04, "highest_plasma_frequency_eV": 5.2, "resistivity_times_mean_free_path_along_best_axis_1e-16_ohm_m2": 11.0, "resistivity_times_mean_free_path_along_worst_axis_1e-16_ohm_m2": 30.1}, "structure": {"cell": {"a": 15.848, "b": 4.11, "c": 7.829, "beta": 117.44}, "sites": [["La", "4i", 0.146, 0, 0.0572], ["Pt", "4i", 0.2004, 0, 0.6905], ["Pt", "4i", 0.4834, 0, 0.8189], ["Zn", "4i", 0.0382, 0, 0.3837], ["Zn", "4i", 0.3131, 0, 0.5399], ["Zn", "4i", 0.4048, 0, 0.3331]], "relaxed_in": "r²SCAN", "starting_structure": "a calculated one from the Alexandria database"}, "ground_state": {"method": "r²SCAN", "program": "dft", "energy_above_hull_meV_per_atom": 59, "magnetic_order": "none"}, "notes_on_the_results": {"notes": ["The plasma frequency is 5.20 eV along b, 3.93 at 12° from a and 3.04 at 12° from the normal to the ab plane, with a root mean square of 4.15. On their own k-mesh, these sums have 0.40 states per eV and atom at the Fermi level.", "The resistivity times λ is 11.0 × 10⁻¹⁶ Ω m² along b, 19.0 at 9° from a and 30.1 at 9° from the normal to the ab plane, with a harmonic mean of 17.0.", "The remaining notes are on the crystal's structure and ground state.", "Another structure of this formula, one built by analogy with a form of LaNi₂Zn₃, in space group P6/mmm, lies 30 meV per atom below the crystal."]}, "run_times": {"this_property": ["r²SCAN single point with band energies, 8 runs (12 atoms, 200 k-points): from 9 s (bands at 112 k-points) to 52 s (bands at 1,008 k-points) on 16 vCPUs, summing to 3.7 min.", "BoltzTraP2, band interpolation and Boltzmann transport, 4 runs (12 atoms, 7 bands): from 4 s (112 irreducible k-points) to 25 s (2,017 irreducible k-points) on 4 vCPUs (AMD EPYC), summing to 39 s.", "Together these used 62 vCPU-minutes."]}}